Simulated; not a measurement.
{"formula": "In3SbSe6", "space_group": "P2_1/m", "property": "band gap under pressure", "method": {"name": "r²SCAN+rVV10, from cells of slightly less and more volume with the shape and atoms relaxed, at 0 K", "program": "dft", "known_error": "In our tests of r²SCAN on nine mostly stiff crystals without moments, the gap's dE/d ln V was on average 1.0 eV from the measured one and its dE/dP 7 meV per GPa, though a soft crystal's error per GPa can be many times that."}, "notes": ["Its molecules, chains or layers are only weakly bound to one another, so the modulus, and any slope per GPa, is rough.", "The slopes leave out spin–orbit coupling, which can change them.", "The remaining notes are on the crystal's structure and ground state.", "Without spin–orbit coupling, a narrow gap in r²SCAN+rVV10 of a compound of Sb, Te, Hg or Tl can be too wide as well as too narrow."], "caution": "Some of these results are doubtful; see the notes after them.", "values": {"gap_slope_with_pressure_meV_per_GPa": null, "gap_slope_with_log_volume_eV": null, "least_direct_gap_slope_with_log_volume_eV": null, "hydrostatic_bulk_modulus_GPa": 27.5}, "structure": {"cell": {"a": 11.58, "b": 3.947, "c": 12.878, "beta": 118.8}, "sites": [["In", "2e", 0.0666, 0.25, 0.3834], ["In", "2e", 0.2673, 0.25, 0.0463], ["In", "2e", 0.6424, 0.25, 0.6897], ["Sb", "2e", 0.2742, 0.25, 0.763], ["Se", "2e", 0.0497, 0.25, 0.7762], ["Se", "2e", 0.3163, 0.25, 0.4353], ["Se", "2e", 0.4863, 0.25, 0.2578], ["Se", "2e", 0.6419, 0.25, 0.0564], ["Se", "2e", 0.8538, 0.25, 0.9033], ["Se", "2e", 0.8538, 0.25, 0.4183]], "relaxed_in": "r²SCAN+rVV10", "starting_structure": "a calculated one from the Alexandria database"}, "ground_state": {"method": "r²SCAN+rVV10", "program": "dft", "energy_above_hull_meV_per_atom": 50, "band_gap_eV": 0.78, "band_gap_with_spin_orbit_eV": 0.76, "magnetic_order": "none"}, "notes_on_the_results": {"notes": ["With 2% less and more volume (steps of 0.02 in ln V), and the shape and atoms relaxed, the pressure changes by +0.58 and −0.52 GPa, which is a bulk modulus of 27.5 GPa. Each 1% of volume changes a by 0.31%, b by 0.05% and c by 0.30%, and the angles too.", "The r²SCAN+rVV10 gap changes by −54 meV when squeezed and by +68 meV when stretched. Those make no single slope. The squeezed side alone gives a dE/d ln V of 2.68 eV and the stretched side 3.41, and neither counts as a result.", "The least direct gap changes by −26 meV when squeezed and by +39 meV when stretched. Those make no single slope. The squeezed side alone gives a dE/d ln V of 1.29 eV and the stretched side 1.93, and neither counts as a result.", "Its elastic constants didn't settle whether the structure is mechanically stable, and these results are for it with its symmetry kept.", "The remaining notes are on the crystal's structure and ground state.", "The crystal's relaxation moved far from the starting structure."]}, "run_times": {"this_property": ["r²SCAN+rVV10 relaxation in a fixed cell, 9 runs (20 atoms, 84 k-points): from 31 s (5 steps) to 87 s (7 steps) on 16 vCPUs, summing to 7.2 min.", "r²SCAN+rVV10 single point with band energies, 3 runs (20 atoms, 48 k-points, bands at 41 k-points): 15 to 18 s each on 16 vCPUs (AMD EPYC), summing to 50 s.", "Together these used 2.1 vCPU-hours."]}}